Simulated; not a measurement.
{"formula": "SrSn5Te6", "space_group": "C2/m", "property": "band gap", "method": {"name": "HSE06, without phonons or spin–orbit coupling, but for the values that name the coupling", "program": "dft", "known_error": "In our tests on 27 semiconductors to which it gave under 1 eV, HSE06 missed the measured gap by 0.2 eV on average."}, "notes": ["The change that spin–orbit coupling makes to the gap is from HSE06 made self-consistent with it.", "In our tests on 16 gaps under 4 eV, HSE06 with the coupling was 0.2 eV narrower than measured on average, and it can be 1 eV narrower in an ionic crystal.", "Coordinates of k are in the reciprocal axes of the conventional cell."], "structure": {"cell": {"a": 7.846, "b": 13.583, "c": 7.837, "beta": 109.47}, "sites": [["Sr", "2a", 0, 0, 0], ["Sn", "2d", 0, 0.5, 0.5], ["Sn", "4g", 0, 0.3327, 0], ["Sn", "4h", 0, 0.1638, 0.5], ["Te", "4i", 0.2581, 0, 0.7485], ["Te", "8j", 0.2443, 0.3292, 0.745]], "relaxed_in": "r²SCAN+rVV10", "starting_structure": "a calculated one from the Alexandria database"}, "values": {"band_gap_eV": 0.67, "gap_type": "direct", "valence_top_at": "zone-boundary point k = (0, 1, 0)", "conduction_bottom_at": "zone-boundary point k = (0, 1, 0)", "least_direct_gap_eV": 0.67, "band_gap_with_spin_orbit_eV": 0.51, "least_direct_gap_with_spin_orbit_eV": 0.51}, "ground_state": {"method": "r²SCAN+rVV10", "program": "dft", "energy_above_hull_meV_per_atom": 29, "band_gap_eV": 0.51, "band_gap_with_spin_orbit_eV": 0.36, "magnetic_order": "none"}, "notes_on_the_results": {"notes": ["The coupling changes the ground state's gap by at most a third, and on average narrows its direct gaps by under a third of the least one, so the bands are taken not to be inverted by it."]}, "run_times": {"this_property": ["HSE06 single point with band energies, 3 runs (12 atoms): from 17 s (12 k-points, bands at 5 k-points) to 33 s (36 k-points, bands at 5 k-points) on 16 vCPUs (AMD EPYC), summing to 72 s.", "HSE06+SOC single point with band energies (12 atoms, 3×3×3 k-mesh, bands at 1 k-point): 1.7 min on 32 vCPUs (AMD EPYC).", "Together these used 75 vCPU-minutes."]}}